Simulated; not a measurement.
{"formula": "Sc3Pd4Al", "space_group": "I4/mmm", "property": "Bader charges", "method": {"name": "r²SCAN, with Bader's analysis of the density", "program": "our DFT code", "known_error": "In our tests on over 100 crystals, our DFT code's and VASP's mean charges of an element differed by 0.01 e in the median, and by about 0.3 e at most, in perchlorates, where our DFT code's match a calculation with all the electrons."}, "notes": ["A Bader charge is not an oxidation state: in a salt it's usually smaller, and in an alloy it also counts how the atoms share the space.", "Our own script averages the atoms' charges, and gives any maximum of the density on a bond between two like atoms of a non-metal or metalloid to those atoms.", "Electrons between the atoms, as in an electride, count as an atom's unless the density has a maximum there."], "values": {"mean_charges_e": {"Sc": 1.62, "Pd": -1.51, "Al": 1.19}, "mean_basin_volumes_Å3": {"Sc": 10.5, "Pd": 23.4, "Al": 10.6}}, "structure": {"cell": {"a": 4.569, "c": 12.984}, "sites": [["Sc", "2a", 0, 0, 0], ["Sc", "4e", 0, 0, 0.2562], ["Pd", "8g", 0, 0.5, 0.1208], ["Al", "2b", 0, 0, 0.5]], "relaxed_in": "r²SCAN", "starting_structure": "a calculated one from the Alexandria database"}, "ground_state": {"method": "r²SCAN", "program": "our DFT code", "energy_above_hull_meV_per_atom": 26, "magnetic_order": "none"}, "run_times": {"this_property": ["Our DFT code, r²SCAN single point with Bader charges (8 atoms, 800 k-points): 24 s on 4 vCPUs (AMD EPYC)."]}}